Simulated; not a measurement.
{"formula": "ZrTiIr", "space_group": "Imma", "property": "relaxed structure and formation energy", "method": {"name": "r²SCAN", "program": "dft", "known_error": "On alloys and other crystals with few anions or none in our tests, it missed measured formation enthalpies by 0.05 eV per atom and volumes by 1.5% on average. Its competing phases and elements may have used any of our builds. Put on one zero, their energies agreed within 0.13 meV per atom in nine of ten, but about one magnetic run in fifty ended in another state."}, "notes": ["A learned potential took the relaxation's first steps, and DFT finished it. No distortion of lower symmetry was looked for, except any that an order of spins or orbitals brings, so the crystal may be unstable against one.", "The values with spin–orbit coupling rest on a further run, with no atom moved. All the others leave it out.", "The hull is built from a list of measured and predicted phases of these elements, in the same method. Most of those were relaxed by a learned potential and then loosely by DFT, which in a few left the potential's cell as it was.", "In our tests the cohesive energies of 22 transition metals missed by 0.4 eV per atom on average, and a compound carries its elements' errors in proportion.", "The states at the Fermi level are averaged over about 0.1 eV.", "The formation energy is relative to ω-Zr (lower in r²SCAN than its usual form), ω-Ti (lower in r²SCAN than its usual form) and fcc Ir."], "structure": {"cell": {"a": 5.375, "b": 5.509, "c": 7.091}, "sites": [["Zr", "4e", 0, 0.25, 0.6321], ["Ti", "4c", 0.25, 0.25, 0.25], ["Ir", "4a", 0, 0, 0]], "relaxed_in": "r²SCAN", "before_relaxation": {"source": "a calculated one from the Alexandria database", "space_group": "Imma", "cell": {"a": 5.369, "b": 5.518, "c": 7.156}, "sites": [["Zr", "4e", 0, 0.25, 0.6313], ["Ti", "4c", 0.25, 0.25, 0.25], ["Ir", "4a", 0, 0, 0]]}}, "values": {"formation_energy_eV_per_atom": -0.837, "energy_above_hull_meV_per_atom": 0, "cohesive_energy_eV_per_atom": 6.67, "band_gap_eV": 0.0, "states_at_fermi_level_per_eV_per_atom": 0.72, "unenhanced_sommerfeld_coefficient_mJ_per_K2_per_mol_of_atoms": 1.69, "density_g_per_cm3": 10.48, "volume_Å3_per_atom": 17.5, "magnetic_order": "none", "formation_energy_with_spin_orbit_eV_per_atom": -0.84, "band_gap_with_spin_orbit_eV": 0.0, "states_at_fermi_level_with_spin_orbit_per_eV_per_atom": 0.76, "dimensions_of_bonding": 3, "is_polar": false, "nearest_neighbours_Å": {"Ti–Ir": 2.62, "Zr–Ir": 2.95}, "neighbours": {"Zr": "6 Ir (2 at 2.95 and 4 at 3.16 Å), 6 Ti (2 at 3.02 and 4 at 3.18 Å) and 4 Zr (2 at 3.17 and 2 at 3.33 Å)", "Ti": "4 Ir at 2.62 Å, 2 Ti at 2.69 Å and 6 Zr (2 at 3.02 and 4 at 3.18 Å) [icosahedron]", "Ir": "4 Ti at 2.62 Å, 2 Ir at 2.75 Å and 6 Zr (2 at 2.95 and 4 at 3.16 Å) [icosahedron]"}, "lowest_mixture_of_other_formulas": [{"formula": "Zr3Ti2Ir3", "space_group": "P6_3/mcm", "share_of_atoms": 0.762, "formation_energy_eV_per_atom": -0.869, "structure_is_by_analogy": true}, {"formula": "Zr2Ti3Ir", "space_group": "R-3m", "share_of_atoms": 0.143, "formation_energy_eV_per_atom": -0.475, "structure_is_by_analogy": true}, {"formula": "Ti3Ir", "space_group": "Pm-3n", "share_of_atoms": 0.095, "formation_energy_eV_per_atom": -0.614, "structure_is_from": "the Materials Project"}], "energy_above_that_mixture_meV_per_atom": -48}, "notes_on_the_results": {"notes": ["Another structure of this formula, one built by analogy with a form of ZrIrGe, in space group Pnma, lies 24 meV per atom above the crystal.", "The relaxed crystal is itself among the listed phases, one from Alexandria.", "No lower state came from starting with parallel or opposed spins."]}, "run_times": {"relaxation_and_ground_state": ["The learned potential PET-MAD, first guess at the structure, which DFT may not use (6 atoms): 20 s on 4 vCPUs (AMD EPYC).", "r²SCAN single point, 10 runs: from 5 s (6 atoms, 96 k-points, spin-polarised) to 20 s (6 atoms, 300 k-points, spin-polarised, light settings) on 4 vCPUs, summing to 1.7 min.", "r²SCAN single point, 2 runs (12 atoms, 192 k-points, spin-polarised, light settings): 10 to 13 s each on 16 vCPUs.", "r²SCAN relaxation (6 atoms, 7×7×7 k-mesh, 6 steps): 7 s on 16 vCPUs (AMD EPYC).", "r²SCAN single point with band energies (6 atoms, 432 k-points, bands at 326 k-points): 9 s on 16 vCPUs (AMD EPYC).", "r²SCAN single point with density of states (6 atoms, 6×6×6 k-mesh, 12×12×12 k-mesh for the density of states): 19 s on 4 vCPUs (Intel Xeon Platinum 8488C).", "r²SCAN+SOC single point with density of states (6 atoms, 6×6×6 k-mesh, 12×12×12 k-mesh for the density of states): 39 s on 4 vCPUs (Intel Xeon 6975P-C).", "Together these used 22 vCPU-minutes."]}}